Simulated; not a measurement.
{"formula": "Ag2AuF3", "space_group": "C2/m", "property": "magnetic moments under pressure", "method": {"name": "r²SCAN, from cells of slightly less and more volume with the shape and atoms relaxed, at 0 K", "program": "dft", "known_error": "In our tests of r²SCAN on three strongly magnetic metals, the net moment's fall with pressure was within 12% of the measured one in two of them, but three times too small in YFe₂, and in 29 crystals whose d ln m/d ln V was 1 or more, another meta-GGA found no magnetic order in half, and typically differed by a factor of two in the rest."}, "notes": ["The values leave out spin–orbit coupling.", "The remaining notes are on the crystal's structure and ground state.", "Without a U, r²SCAN can turn an insulating oxide or halide with moments into a metal.", "r²SCAN can give a metal moments that are too large, or that the real one lacks, and can choose the wrong order."], "caution": "Some of these results are doubtful; see the notes after them.", "values": {"log_moment_slope_with_log_volume": 0.51, "hydrostatic_bulk_modulus_GPa": 40.9}, "structure": {"cell": {"a": 13.009, "b": 3.242, "c": 9.466, "beta": 112.79}, "sites": [["Ag", "4i", 0.0162, 0, 0.3099], ["Ag", "4i", 0.3323, 0, 0.905], ["Au", "4i", 0.3909, 0, 0.4293], ["F", "4i", 0.1688, 0, 0.9031], ["F", "4i", 0.2157, 0, 0.3034], ["F", "4i", 0.4779, 0, 0.8565]], "relaxed_in": "r²SCAN", "starting_structure": "a calculated one from the Alexandria database"}, "ground_state": {"method": "r²SCAN", "program": "dft", "energy_above_hull_meV_per_atom": 78, "magnetic_order": "ferromagnetic", "kind_of_order_is_decided_in_this_method": false}, "notes_on_the_results": {"notes": ["With 2% less and more volume (steps of 0.02 in ln V), and the shape and atoms relaxed, in the same magnetic order, the pressure changes by +0.88 and −0.76 GPa, which is a bulk modulus of 40.9 GPa. Each 1% of volume changes a by 0.05%, b by 1.31% and c by −0.47%, and the angles too.", "The integral of the spin density's size, which is 0.12 μB per atom, changes by −0.78% when squeezed and by +1.25% when stretched, so d ln m/d ln V is 0.51. The net moment changes by −0.006 and +0.009 μB per formula unit.", "Its elastic constants didn't settle whether the structure is mechanically stable, and these results are for it with its symmetry kept.", "The remaining notes are on the crystal's structure and ground state.", "The magnetic order is undecided, since the lowest states are too close to rank with confidence.", "Spin–orbit coupling takes the ground state's density of states at the Fermi level from 0.23 to 0.29 per eV per atom."]}, "run_times": {"this_property": ["r²SCAN relaxation in a fixed cell, 9 runs (12 atoms, 525 k-points, spin-polarised): from 36 s (2 steps) to 76 s (5 steps) on 16 vCPUs (AMD EPYC), summing to 8.4 min."]}}